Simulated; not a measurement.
{"material": "ZrO2 with Cr on 6.25% of the cation sites and compensating vacancies on 1.56% of the O sites, stress-free", "wanted": "its permittivity, stiffness and piezoelectric constants", "series": ["ZrO2 with 2 X on cation sites and 1 anion vacancy, in a cell of 32 formula units, stress-free: the element X changes", "Fluorite oxides with 2 Cr on cation sites and 1 anion vacancy, in a cell of 32 formula units, stress-free: the host changes", "ZrO2 with 2n Cr on cation sites and n anion vacancies, in a cell of 32 formula units, stress-free: the number n changes"], "method": "Plane-wave PAW DFT in our DFT code, at 0 K, in a neutral periodic cell of 32 formula units, Zr30Cr2O63, with a smooth cutoff centred at 570 eV (510 in HSE06). Structures were searched with the learned potential PET-MAD, and relaxed on the forces of r²SCAN+rVV10. The cations are in one fixed quasi-random arrangement. Vacancies and guest anions are on the lowest sites that a search of each stress-free phase found. The search for the tetragonal phase leans against forms in which Hf and Zr lose their eighth bond, so such a form can lie lower. The cell's edges are relaxed and its angles held, but for the monoclinic one. The moments of Cr start high and parallel, and there is no Hubbard U. Values in r²SCAN, PBEsol, LDA and HSE06 are each relaxed again in that functional, on its own lattice. Gaps are between the last filled and the first empty level on four k-points that include Γ, after a search for lower electronic states. Optical permittivities and Born charges are by perturbation theory, on k-points that our DFT code refines. The ions' harmonic response, the stiffness and the Berry phases are by finite differences on the k-point (¼, ¼, ¼), and in HSE06 on those four points.", "definitions": "Permittivities are relative and at fixed strain, stiffnesses are at fixed field, and piezoelectric constants are the proper ones. All are those of one domain, with no part from moving walls, hopping defects or a change of phase. Axes 1, 2 and 3 are x, y and z, which lie along or near each cell's a, b and c. In the polar phase a is the long axis, and c points along the polarisation as counted from the fluorite structure. The tetragonal phase has a cell like the fluorite's, and its fourfold axis is that of its largest shift, which is usually a. d33f is along c, with the plane across it clamped. A mean is a third of the trace. The effective polar frequency is that at which one vibration with all the Born charges' strength would give the ions' part of the permittivity. The shifts are means along axis 3, for a field or a strain along it, and linearity is tested only there. Coordinations are Hoppe's effective ones.", "known_errors": ["Mean errors of r²SCAN+rVV10 against measurements at room temperature, with marks that were set beforehand: monoclinic and polar fluorites' static permittivity, 17% on 4 values (mark 25%); bulk yttria-stabilised zirconia's static permittivity, 21% on 4 values (mark 20%) and 44% on 1 change with doping, which misses; doped tetragonal and cubic films' static permittivity, 41% on 6 values (mark 25%), which misses; yttria-stabilised zirconia's optical permittivity, 9% on 1 value (mark 10%).", "For HfO2 and its alloys alone, the sizes were off by these amounts: static permittivity −31 to +145% (8 values).", "For ZrO2 and its alloys alone, the sizes were off by these amounts: static permittivity −11 to +27% (6 values); optical permittivity +9% (1 value).", "Laboratories differ by up to about half on these permittivities. Stiffnesses, piezoelectric constants, strained films and uncompensated vacancies weren't checked against measurements.", "Against denser k-meshes, in one or two doped cells, the semilocal permittivities, stiffnesses and e33 moved by 0.2% at most, and the shears' e by under 2%, but the one k-point splits tetragonal HfO2's two equal principal values by up to 6%.", "In 16 polar cells VASP, along our DFT code's patterns of shifts, differed on average by 2.9% in the ions' part of ε33, 3.7% in e33 and 0.6% in C33.", "In 3 doped hafnias, the standard deviation between two or three quasi-random arrangements was 0 to 2% in the monoclinic phase's mean static permittivity, 1 to 5% in the polar one's, 18 to 39% in the tetragonal one's and 7 to 43% in e33.", "In 5 doped zirconias, the standard deviation between two or three quasi-random arrangements was 0 to 1% in the monoclinic phase's mean static permittivity, 1 to 10% in the polar one's, 2 to 7% in the tetragonal one's and 3 to 32% in e33."], "doubts": ["Some of these results are doubtful; see the notes after them."], "phases": {"polar orthorhombic (Pca2₁)": {"mean_static_permittivity": {"r²SCAN+rVV10": 24.4, "r²SCAN": 25.1, "PBEsol": 25.8, "LDA": 24.4, "HSE06": 24.2}, "static_permittivity_11_22_33": {"r²SCAN+rVV10": [20.8, 25.7, 26.7], "r²SCAN": [21.2, 26.7, 27.5], "PBEsol": [22.1, 27.8, 27.6], "LDA": [20.9, 26.0, 26.3], "HSE06": [20.3, 25.5, 26.6]}, "mean_optical_permittivity": {"r²SCAN+rVV10": 5.09, "r²SCAN": 5.06, "PBEsol": 5.61, "LDA": 5.62, "HSE06": 4.68}, "e33_C_per_m2": {"r²SCAN+rVV10": -1.7, "r²SCAN": -1.53, "PBEsol": -1.57, "LDA": -1.79, "HSE06": -1.46}, "e31_C_per_m2": {"r²SCAN+rVV10": -1.29, "r²SCAN": -1.52, "PBEsol": -1.15, "LDA": -0.78, "HSE06": -1.6}, "e32_C_per_m2": {"r²SCAN+rVV10": -1.6, "r²SCAN": -1.58, "PBEsol": -1.49, "LDA": -1.45, "HSE06": -1.51}, "e15_C_per_m2": {"r²SCAN+rVV10": -0.18, "r²SCAN": -0.23, "PBEsol": -0.17, "LDA": -0.05, "HSE06": -0.26}, "e24_C_per_m2": {"r²SCAN+rVV10": 0.64, "r²SCAN": 0.64, "PBEsol": 0.69, "LDA": 0.73, "HSE06": 0.55}, "d33_pm_per_V": {"r²SCAN+rVV10": -3.4, "r²SCAN": -2.7, "PBEsol": -3.3, "LDA": -4.2, "HSE06": -2.4}, "d31_pm_per_V": {"r²SCAN+rVV10": -1.7, "r²SCAN": -3.1, "PBEsol": -1.4, "LDA": 0.4, "HSE06": -3.8}, "d32_pm_per_V": {"r²SCAN+rVV10": -2.5, "r²SCAN": -2.3, "PBEsol": -2.5, "LDA": -2.5, "HSE06": -1.9}, "d15_pm_per_V": {"r²SCAN+rVV10": -2.5, "r²SCAN": -3.6, "PBEsol": -2.5, "LDA": -0.7, "HSE06": -4.3}, "d24_pm_per_V": {"r²SCAN+rVV10": 7.6, "r²SCAN": 7.6, "PBEsol": 8.7, "LDA": 8.9, "HSE06": 6.2}, "d33f_pm_per_V": {"r²SCAN+rVV10": -4.76, "r²SCAN": -4.29, "PBEsol": -4.58, "LDA": -4.99, "HSE06": -3.96}, "C11_C22_C33_GPa": {"r²SCAN+rVV10": [345, 376, 358], "r²SCAN": [321, 374, 359], "PBEsol": [332, 362, 345], "LDA": [370, 382, 359], "HSE06": [314, 388, 372]}, "C23_C13_C12_GPa": {"r²SCAN+rVV10": [125, 106, 140], "r²SCAN": [123, 95, 129], "PBEsol": [123, 107, 138], "LDA": [133, 127, 159], "HSE06": [126, 89, 126]}, "C44_C55_C66_GPa": {"r²SCAN+rVV10": [83, 75, 117], "r²SCAN": [81, 68, 112], "PBEsol": [76, 69, 111], "LDA": [81, 78, 120], "HSE06": [83, 65, 112]}, "Hill_bulk_and_shear_moduli_GPa": {"r²SCAN+rVV10": [202, 100], "r²SCAN": [193, 96], "PBEsol": [196, 94], "LDA": [216, 100], "HSE06": [192, 97]}, "gap_eV": {"r²SCAN+rVV10": 2.62, "r²SCAN": 2.57, "PBEsol": 1.53, "LDA": 1.41, "HSE06": 4.36}, "lattice_constants_A": {"r²SCAN+rVV10": [5.261, 5.052, 5.066], "r²SCAN": [5.277, 5.063, 5.081], "PBEsol": [5.246, 5.041, 5.054], "LDA": [5.199, 5.006, 5.013], "HSE06": [5.261, 5.048, 5.069]}, "what_explains_them_in_r²SCAN+rVV10": {"volume_per_cation_site_A3": 33.66, "density_g_per_cm3": 5.933, "by_element": {"Cr": {"coordination": 5.5, "bond_A": 2.004, "bader_charge_e": 1.87, "mean_born_charge_e": 3.43, "shift_against_O_pm_per_MV_per_cm": 0.46, "shift_against_O_pm_per_percent_of_strain": -1.42}, "Zr": {"coordination": 6.6, "bond_A": 2.139, "bader_charge_e": 2.68, "mean_born_charge_e": 5.36, "shift_against_O_pm_per_MV_per_cm": 0.92, "shift_against_O_pm_per_percent_of_strain": -1.21}, "O": {"coordination": 3.4, "bond_A": 2.131, "bader_charge_e": -1.34, "mean_born_charge_e": -2.66}}, "largest_shear_stress_that_the_held_shape_leaves_GPa": 0.9, "anions'_mean_polar_shift_A": 0.261, "moment_muB": 6.0, "vacancies'_and_guest_anions'_sites": [{"what": "anion vacancy", "bonded_sites": ["Cr", "Zr", "Zr", "Zr"], "nearest_dopant_A": 2.1}], "effective_polar_frequency_per_cm": 308, "ions'_part_of_the_permittivity_33": {"linear": 21.6, "between fields of ±1 MV/cm": 21.7}, "with_the_ions_clamped": {"e33_C_per_m2": 0.63, "C33_GPa": 420}, "ions'_part_of_e33_C_per_m2": {"linear": -2.33, "between strains of ±0.5%": -2.33}}}, "tetragonal (P4₂/nmc)": {"mean_static_permittivity": {"r²SCAN+rVV10": 48.8, "r²SCAN": 60.9, "PBEsol": 54.9, "LDA": 40.7, "HSE06": 42.3}, "static_permittivity's_principal_values": {"r²SCAN+rVV10": [18.8, 63.4, 64.2], "r²SCAN": [18.9, 77.3, 86.5], "PBEsol": [20.4, 69.5, 74.8], "LDA": [20.7, 48.5, 52.8], "HSE06": [19.6, 49.4, 57.9]}, "mean_optical_permittivity": {"r²SCAN+rVV10": 5.1, "r²SCAN": 5.06, "PBEsol": 5.62, "LDA": 5.68, "HSE06": 4.68}, "Hill_bulk_and_shear_moduli_GPa": {"r²SCAN+rVV10": [174, 62]}, "gap_eV": {"r²SCAN+rVV10": 1.9, "r²SCAN": 1.98, "PBEsol": 0.89, "LDA": 0.61, "HSE06": 3.98}, "lattice_constants_A": {"r²SCAN+rVV10": [5.195, 5.08, 5.078], "r²SCAN": [5.224, 5.093, 5.089], "PBEsol": [5.174, 5.069, 5.066], "LDA": [5.104, 5.028, 5.027], "HSE06": [5.21, 5.087, 5.075]}, "share_of_Hf_and_Zr_with_eight_bonds_of_those_that_vacancies_allow": {"r²SCAN+rVV10": 1.0, "r²SCAN": 0.99, "PBEsol": 1.0, "LDA": 1.0, "HSE06": 0.76}, "what_explains_them_in_r²SCAN+rVV10": {"volume_per_cation_site_A3": 33.5, "density_g_per_cm3": 5.961, "by_element": {"Cr": {"coordination": 5.4, "bond_A": 1.982, "bader_charge_e": 1.87, "mean_born_charge_e": 3.35, "shift_against_O_pm_per_MV_per_cm": 0.61}, "Zr": {"coordination": 6.5, "bond_A": 2.146, "bader_charge_e": 2.69, "mean_born_charge_e": 5.41, "shift_against_O_pm_per_MV_per_cm": 2.5}, "O": {"coordination": 3.2, "bond_A": 2.134, "bader_charge_e": -1.34, "mean_born_charge_e": -2.68}}, "largest_shear_stress_that_the_held_shape_leaves_GPa": 0.4, "anions'_mean_tetragonal_shift_along_a_b_c_A": [0.27, 0.0, 0.02], "moment_muB": 6.0, "vacancies'_and_guest_anions'_sites": [{"what": "anion vacancy", "bonded_sites": ["Cr", "Zr", "Zr", "Zr"], "nearest_dopant_A": 2.1}], "effective_polar_frequency_per_cm": 206, "ions'_part_of_the_permittivity_33": {"linear": 58.4, "between fields of ±1 MV/cm": 58.7}}}, "monoclinic (P2₁/c)": {"mean_static_permittivity": {"r²SCAN+rVV10": 19.3, "r²SCAN": 19.7, "PBEsol": 20.6, "LDA": 19.2, "HSE06": 18.9}, "static_permittivity's_principal_values": {"r²SCAN+rVV10": [16.2, 20.0, 21.8], "r²SCAN": [16.6, 20.3, 22.2], "PBEsol": [17.2, 21.0, 23.8], "LDA": [16.2, 19.8, 21.7], "HSE06": [16.2, 19.4, 21.1]}, "mean_optical_permittivity": {"r²SCAN+rVV10": 4.89, "r²SCAN": 4.86, "PBEsol": 5.36, "LDA": 5.39, "HSE06": 4.5}, "Hill_bulk_and_shear_moduli_GPa": {"r²SCAN+rVV10": [190, 87]}, "gap_eV": {"r²SCAN+rVV10": 2.21, "r²SCAN": 2.23, "PBEsol": 1.16, "LDA": 0.99, "HSE06": 4.06}, "lattice_constants_A": {"r²SCAN+rVV10": [5.315, 5.13, 5.188], "r²SCAN": [5.34, 5.149, 5.189], "PBEsol": [5.306, 5.123, 5.175], "LDA": [5.253, 5.081, 5.144], "HSE06": [5.327, 5.142, 5.166]}, "what_explains_them_in_r²SCAN+rVV10": {"angles_deg": [90.0, 90.0, 99.2], "volume_per_cation_site_A3": 34.91, "density_g_per_cm3": 5.721, "by_element": {"Cr": {"coordination": 5.3, "bond_A": 1.998, "bader_charge_e": 1.87, "mean_born_charge_e": 3.4, "shift_against_O_pm_per_MV_per_cm": 0.6}, "Zr": {"coordination": 6.6, "bond_A": 2.136, "bader_charge_e": 2.68, "mean_born_charge_e": 5.28, "shift_against_O_pm_per_MV_per_cm": 0.56}, "O": {"coordination": 3.4, "bond_A": 2.129, "bader_charge_e": -1.34, "mean_born_charge_e": -2.62}}, "largest_shear_stress_that_the_held_shape_leaves_GPa": 1.0, "moment_muB": 6.0, "vacancies'_and_guest_anions'_sites": [{"what": "anion vacancy", "bonded_sites": ["Cr", "Zr", "Zr"], "nearest_dopant_A": 2.0}], "effective_polar_frequency_per_cm": 350, "ions'_part_of_the_permittivity_33": {"linear": 15.2, "between fields of ±1 MV/cm": 15.2}}}}, "changes": {"from": "ZrO2, stress-free", "the polar phase's mean static permittivity": {"r²SCAN+rVV10": -0.6, "r²SCAN": -0.7, "PBEsol": -0.6, "LDA": -0.1, "HSE06": -0.6, "methods_agree_on_the_sign": "too close to tell"}, "the polar phase's e33, in C/m²": {"r²SCAN+rVV10": -0.04, "r²SCAN": -0.05, "PBEsol": -0.01, "LDA": -0.01, "HSE06": -0.05, "methods_agree_on_the_sign": "too close to tell"}, "the polar phase's d33 with its plane clamped, in pm/V": {"r²SCAN+rVV10": -0.33, "r²SCAN": -0.39, "PBEsol": -0.29, "LDA": -0.23, "HSE06": -0.4, "methods_agree_on_the_sign": "yes"}, "the tetragonal phase's mean static permittivity": {"r²SCAN+rVV10": 0.1, "r²SCAN": 4.1, "PBEsol": 3.4, "LDA": 0.5, "HSE06": -10.0, "methods_agree_on_the_sign": "no"}, "the monoclinic phase's mean static permittivity": {"r²SCAN+rVV10": -0.5, "r²SCAN": -0.4, "PBEsol": 0.0, "LDA": -0.3, "HSE06": -0.3, "methods_agree_on_the_sign": "too close to tell"}}, "r²SCAN+rVV10_structure_of_the_polar_phase": {"cell_A": [[10.521, 0.0, 0.0], [0.0, 10.104, 0.0], [0.0, 0.0, 10.133]], "fractional_positions": {"Cr": "0.9872 0.0056 0.9821; 0.7840 0.4991 0.7296", "Zr": "0.9834 0.9960 0.5004; 0.0155 0.7637 0.7569; 0.0253 0.7515 0.2556; 0.9793 0.4901 0.9987; 0.9880 0.4934 0.5009; 0.0123 0.2609 0.7531; 0.0147 0.2551 0.2482; 0.7654 0.9883 0.7555; 0.7569 0.0054 0.2456; 0.7276 0.7350 0.9791; 0.7347 0.7606 0.4944; 0.7658 0.4878 0.2566; 0.7360 0.2562 0.9995; 0.7348 0.2644 0.5126; 0.4891 0.9875 0.9999; 0.4855 0.9934 0.5010; 0.5124 0.7522 0.7446; 0.5182 0.7545 0.2490; 0.4798 0.4852 0.0010; 0.4857 0.4927 0.5048; 0.5128 0.2601 0.7535; 0.5163 0.2591 0.2568; 0.2652 0.9930 0.7555; 0.2644 0.9908 0.2502; 0.2312 0.7626 0.0030; 0.2353 0.7629 0.5063; 0.2617 0.4931 0.7520; 0.2656 0.4880 0.2503; 0.2313 0.2536 0.0006; 0.2349 0.2581 0.5021", "O": "0.8715 0.8591 0.8958; 0.8839 0.8556 0.6235; 0.8640 0.8538 0.3489; 0.9254 0.5956 0.8215; 0.8149 0.5920 0.5650; 0.9344 0.5874 0.3232; 0.8202 0.5979 0.0833; 0.8597 0.3590 0.8751; 0.8856 0.3643 0.6286; 0.8667 0.3529 0.3785; 0.8821 0.3551 0.1254; 0.9332 0.0901 0.8225; 0.8180 0.0938 0.5789; 0.9299 0.0915 0.3240; 0.8301 0.0779 0.0712; 0.6134 0.8837 0.8695; 0.6358 0.8958 0.6219; 0.6135 0.8957 0.3705; 0.6531 0.8764 0.1200; 0.6800 0.6448 0.8084; 0.5644 0.6663 0.5617; 0.6811 0.6555 0.3219; 0.5630 0.6529 0.0671; 0.6013 0.3719 0.8922; 0.6386 0.4001 0.6388; 0.6167 0.3938 0.3833; 0.6352 0.3891 0.1321; 0.6808 0.1497 0.8270; 0.5665 0.1631 0.5740; 0.6816 0.1613 0.3333; 0.5808 0.1410 0.0908; 0.3649 0.8531 0.8756; 0.3835 0.8591 0.6259; 0.3650 0.8549 0.3751; 0.3872 0.8563 0.1254; 0.4312 0.5870 0.8202; 0.3179 0.5939 0.5740; 0.4327 0.5877 0.3193; 0.3106 0.5903 0.0720; 0.3568 0.3574 0.8750; 0.3837 0.3581 0.6267; 0.3666 0.3558 0.3775; 0.3832 0.3506 0.1269; 0.4333 0.0907 0.8282; 0.3171 0.0917 0.5734; 0.4307 0.0916 0.3241; 0.3194 0.0872 0.0699; 0.1167 0.9032 0.8802; 0.1332 0.8966 0.6297; 0.1163 0.8931 0.3803; 0.1239 0.8934 0.1301; 0.1797 0.6636 0.8240; 0.0673 0.6610 0.5754; 0.1820 0.6574 0.3257; 0.0606 0.6627 0.0717; 0.1106 0.3970 0.8738; 0.1347 0.3938 0.6245; 0.1164 0.3925 0.3737; 0.1321 0.3927 0.1236; 0.1831 0.1643 0.8160; 0.0644 0.1615 0.5698; 0.1820 0.1581 0.3200; 0.0664 0.1575 0.0636"}}, "notes_on_the_results": {"doubts": ["In HSE06 the tetragonal cell has distorted with the cell's own period, and only 76% of the Hf and Zr that could have eight bonds keep them. That can halve its permittivity. The other methods are in a less distorted form."]}, "run_times": ["one phase's search with PET-MAD, and its r²SCAN+rVV10 relaxations in our DFT code, 6 runs (95 atoms): 1,377 to 3,143 s each on 8 vCPUs (AMD EPYC).", "r²SCAN+rVV10 relaxations and responses to fields and strains, for 3 phases, in our DFT code (95 atoms): 425 s on one H200.", "the phases relaxed again in r²SCAN, in our DFT code, with steps from PET-MAD (95 atoms): 767 s on 8 vCPUs (AMD EPYC).", "r²SCAN relaxations and responses to fields and strains, for 3 phases, in our DFT code (95 atoms): 253 s on one H200.", "the phases relaxed again in PBEsol, in our DFT code, with steps from PET-MAD (95 atoms): 370 s on 8 vCPUs (AMD EPYC).", "PBEsol relaxations and responses to fields and strains, for 3 phases, in our DFT code (95 atoms): 136 s on one H200.", "the phases relaxed again in LDA, in our DFT code, with steps from PET-MAD (95 atoms): 439 s on 8 vCPUs (AMD EPYC).", "LDA relaxations and responses to fields and strains, for 3 phases, in our DFT code (95 atoms): 132 s on one H100.", "HSE06 relaxations and responses to fields and strains, for 3 phases, in our DFT code (95 atoms): 865 s on one H200."]}